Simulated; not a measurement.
{"formula": "Mg2CuAu8", "space_group": "Immm", "property": "Mössbauer parameters", "of": {"nucleus": "197Au"}, "method": {"name": "r²SCAN", "program": "dft", "known_error": "Those of linear gold(I) were 11 to 38% too small, and those of square-planar gold(III) up to 1.9 mm/s off, most of all where the measured one is near zero."}, "notes": ["Spin–orbit coupling is left out, which can move the gradients at and beside Au. In our tests it moved some heavy elements' by next to nothing, and Bi's in Bi₂Se₃ by over half.", "Where the asymmetry is near 1, the signs and Vzz's axis say little."], "values": {"sites": {"Au1": {"isomer_shift_mm_per_s": null, "quadrupole_splitting_mm_per_s": 0.73, "Vzz_1e21_V_per_m2": 6.5, "asymmetry": 0.59, "Vzz_axis": "along b (towards a neighbouring Au)"}, "Au2": {"isomer_shift_mm_per_s": null, "quadrupole_splitting_mm_per_s": -0.88, "Vzz_1e21_V_per_m2": -8.34, "asymmetry": 0.01, "Vzz_axis": "along c"}, "Au3": {"isomer_shift_mm_per_s": null, "quadrupole_splitting_mm_per_s": -1.64, "Vzz_1e21_V_per_m2": -13.9, "asymmetry": 0.84, "Vzz_axis": "towards a neighbouring Cu"}}}, "structure": {"cell": {"a": 4.535, "b": 6.223, "c": 13.541}, "sites": [["Mg", "4i", 0, 0, 0.3081], ["Cu", "2a", 0, 0, 0], ["Au", "4h", 0, 0.2375, 0.5], ["Au", "4j", 0.5, 0, 0.1781], ["Au", "8l", 0, 0.2755, 0.1362]], "relaxed_in": "r²SCAN", "starting_structure": "a calculated one from the Alexandria database"}, "ground_state": {"method": "r²SCAN", "program": "dft", "energy_above_hull_meV_per_atom": 51, "magnetic_order": "none"}, "notes_on_the_results": {"notes": ["The parameters are for atoms at rest. Velocities are for the γ ray of 77.3 keV. The splitting has the sign of eQVzz, for the ground level's tabulated quadrupole moment Q of +547 mb (Stone, IAEA, INDC(NDS)-0833, 2021). A site's number counts its element's sites in the structure's order.", "At Au1 the isomer shift comes out as +0.93 mm/s.", "At Au2 the isomer shift comes out as +0.79 mm/s.", "At Au3 the isomer shift comes out as +2.25 mm/s.", "By Löwdin's projections in the DFT code, Au1's d orbitals hold 9.80 electrons, and dxy + dx²−y² − (dxz + dyz)/2 − dz² is −0.02, with z along the axis of Vzz; Au2's d orbitals hold 9.79 electrons, and dxy + dx²−y² − (dxz + dyz)/2 − dz² is +0.01, with z along the axis of Vzz; Au3's d orbitals hold 9.80 electrons, and dxy + dx²−y² − (dxz + dyz)/2 − dz² is +0.03, with z along the axis of Vzz. These counts move charge from anions to cations, so they compare only between sites with like neighbours, and to about 0.03 electron. A positive imbalance makes Vzz more positive, but uneven p orbitals, which aren't counted, often outweigh it.", "The isomer shift is against a source in Pt, from the density at the nucleus by a straight line that is fitted to the measured shifts of 12 sites. It misses those by nearly a fifth of their range, so the shift isn't given as a value."]}, "run_times": {"this_property": ["r²SCAN single point with electric field gradients (11 atoms, 960 k-points): 2.4 min on 4 vCPUs (Intel Xeon).", "r²SCAN single point with electric field gradients on a coarser k-mesh as a check (11 atoms, 480 k-points): 1.9 min on 4 vCPUs (Intel Xeon).", "r²SCAN single point (11 atoms, 480 k-points): 74 s on 4 vCPUs (Intel Xeon).", "Together these used 22 vCPU-minutes."]}}